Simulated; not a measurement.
{"material": "amorphous Co₄₉Ni₂₇Hf₁₆Ta₈", "nominal_atomic_percent": {"Co": 49.0, "Hf": 16.0, "Ni": 27.0, "Ta": 8.0}, "how_its_cells_were_made": "The learned potential PET-OMat-S 1.0 cooled 4 melts of about 100 atoms (starting temperature 1900 to 2200 K) at 17 to 50 K/ps, with its pressure corrected to DFT's, to 45% of their starting temperature, and then to 300 K in a few ps. VASP, in r²SCAN at one k-point, with collinear spin from a ferromagnetic start, then relaxed each glass's atoms and volume at 0 K. So fast a quench leaves more disorder than a real glass has, and the composition may really crystallise or unmix.", "cell": "Number 3 of 3. One cell's values scatter about the glass's.", "atoms_in_the_cell": {"Co": 48, "Hf": 16, "Ni": 27, "Ta": 8}, "structure": {"method": "A learned potential's quench, relaxed in r²SCAN by VASP.", "cubic_cell_side_angstrom": 10.855, "positions_angstrom": {"Co": [[4.03, 3.4, 3.71], [2.04, 8.1, 8.43], [6.69, 9.34, 4.81], [3.55, 3.07, 1.33], [9.69, 3.93, 1.49], [2.31, 10.56, 8.69], [1.52, 4.29, 6.09], [6.21, 2.91, 4.62], [3.14, 3.69, 9.58], [3.2, 8.93, 6.43], [8.22, 5.58, 0.82], [2.47, 2.2, 7.62], [7.14, 7.05, 5.21], [10.57, 7.05, 8.06], [4.37, 1.67, 5.69], [4.26, 5.38, 2.61], [4.79, 2.24, 8.23], [1.07, 3.26, 0.26], [6.87, 7.47, 0.55], [6.12, 5.8, 6.8], [2.18, 2.42, 4.88], [4.17, 1.09, 3.42], [6.62, 3.4, 6.97], [9.54, 7.0, 5.51], [5.64, 8.7, 6.72], [5.56, 9.27, 10.74], [7.83, 4.62, 5.36], [6.83, 4.31, 2.74], [0.25, 2.32, 6.5], [8.31, 6.27, 7.39], [3.68, 6.71, 9.7], [7.02, 1.96, 9.02], [4.7, 7.54, 4.7], [10.84, 1.19, 4.46], [4.47, 10.16, 4.93], [8.73, 0.14, 8.87], [0.58, 5.64, 4.43], [0.58, 3.41, 8.68], [9.8, 0.37, 6.65], [0.5, 9.54, 7.39], [6.43, 10.02, 8.58], [7.91, 9.24, 10.25], [9.04, 2.42, 7.86], [5.6, 5.29, 4.56], [6.34, 0.63, 3.98], [4.64, 0.31, 9.58], [2.81, 1.56, 10.25], [0.29, 6.01, 1.65]], "Hf": [[8.46, 8.85, 7.2], [1.42, 3.97, 2.89], [9.63, 2.15, 10.37], [6.9, 0.63, 0.36], [9.03, 5.69, 3.35], [10.64, 9.24, 9.73], [8.36, 2.1, 2.99], [2.37, 7.24, 2.87], [4.06, 4.11, 6.47], [6.78, 0.73, 6.63], [6.15, 7.25, 8.97], [1.96, 0.94, 2.29], [2.91, 9.24, 0.06], [1.32, 7.36, 5.94], [7.63, 4.49, 9.19], [5.64, 9.2, 2.45]], "Ni": [[10.27, 3.51, 4.43], [10.78, 7.74, 3.47], [3.07, 5.6, 4.73], [5.23, 2.64, 10.54], [6.52, 6.74, 2.8], [4.33, 0.51, 1.08], [9.48, 10.69, 0.66], [1.16, 7.16, 10.46], [4.45, 7.3, 1.14], [8.54, 10.79, 4.72], [8.49, 8.37, 3.74], [4.26, 0.02, 7.29], [7.45, 3.21, 0.61], [3.27, 9.68, 2.61], [4.22, 8.92, 8.64], [10.61, 1.79, 1.92], [5.08, 4.8, 8.83], [0.33, 0.96, 8.5], [5.75, 2.32, 2.12], [0.89, 0.4, 0.05], [1.61, 9.49, 4.16], [8.56, 2.3, 5.57], [8.73, 7.09, 9.63], [7.87, 10.26, 2.38], [10.32, 9.27, 5.3], [3.88, 6.73, 7.2], [0.82, 8.97, 1.45]], "Ta": [[10.25, 10.22, 2.98], [2.57, 5.35, 0.54], [10.08, 4.7, 6.8], [1.86, 5.51, 8.36], [5.57, 5.05, 0.54], [1.88, 0.24, 5.99], [9.26, 7.93, 1.3], [10.41, 5.29, 10.17]]}}, "density": {"method": "The volume that VASP's r²SCAN gave after the learned potential's quench.", "known_error": "Against 31 measured amorphous metals it was 3% high on average, and its root-mean-square error in a change was 9%.", "g_per_cm3": 11.3}}